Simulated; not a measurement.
{"formula": "CsAg5Te3", "space_group": "P4_2/mnm", "property": "point defect", "of": {"defect": "Ni on Ag's site", "site": ["Ag", "8i", 0.0143, 0.3977, 0]}, "method": {"name": "r²SCAN+rVV10 supercell at one k-point, searched from several starting structures in PBEsol, corrected for its size, and set against HSE06's band edges", "program": "VASP 6.6.1, with our DFT code for the band edges and the permittivity, and pydefect 0.10.1 for the correction", "known_error": "Twenty-nine levels of Ti to Cu, nearly all in tetrahedral semiconductors, were 0.2 eV from measured ones on average, but both in gaps of over 3.5 eV were 0.8 too high; formation energies were 0.5 eV off for Schottky and Frenkel pairs, nearly all in halides, and a like calculation of neutral oxygen vacancies was 0.8 eV off."}, "notes": ["Where Ni has a partly filled d or f shell, its levels are less sure, since r²SCAN misplaces such a shell.", "The remaining notes are on the crystal's structure and ground state.", "The ground state's band edges weren't searched for again with spin–orbit coupling, so its gap with that may be too wide. The ground state's two gaps alone don't show whether spin–orbit coupling has inverted the bands.", "r²SCAN+rVV10 puts Cu's and Ag's filled d levels too high, so such a compound's gap is typically 0.6 to 1.1 eV too narrow, and can close."], "caution": "Some of these results are doubtful; see the notes after them.", "values": {"host_band_gap_eV": 0.52, "stable_charges": [1, 0], "transition_levels": [{"charges": "+1/0", "above_valence_band_eV": 0.06, "below_conduction_band_eV": 0.46}], "formation_energy_with_fermi_level_at_valence_band_top_eV": {"+1": 0.78, "0": 0.83, "-1": 1.41}, "formation_energy_with_fermi_level_in_mid_gap_eV": 0.83, "growth_for_these_energies": {"favours_the_defect": "most", "chemical_potentials_from_elements_at_0_K_eV": {"Ni": -0.17, "Ag": 0.0}, "in_equilibrium_with": ["elemental Ag", "solid CsAg₃Te₂ from the Materials Project", "solid NiTe₂ from the Materials Project"]}, "unpaired_electrons": {"+1": 2, "0": 1}}, "structure": {"cell": {"a": 14.619, "c": 4.547}, "sites": [["Cs", "4f", 0.1114, 0.1114, 0], ["Ag", "4g", 0.1802, 0.8198, 0], ["Ag", "8i", 0.0143, 0.3977, 0], ["Ag", "8i", 0.211, 0.415, 0], ["Te", "4f", 0.3998, 0.3998, 0], ["Te", "8i", 0.1765, 0.6146, 0]], "relaxed_in": "r²SCAN+rVV10", "starting_structure": "a measured one from the Crystallography Open Database"}, "ground_state": {"method": "r²SCAN+rVV10", "program": "our DFT code", "energy_above_hull_meV_per_atom": 0, "magnetic_order": "none"}, "notes_on_the_results": {"notes": ["Charges from +3 to −1 were calculated, in a supercell of 108 atoms whose images lie 13.6 Å apart. There, at one mean-value k-point, away from Γ, VASP relaxed 29 defect structures with PBEsol, and then, with r²SCAN+rVV10, the best at each charge that the defect held. A relaxation stops, often at its first step in the second functional, once it is predicted to gain under 4 meV more in the first or 8 meV in the second, and that gain is counted. One that runs out of steps may have up to 50 meV left. The size correction (after Kumagai and Oba) uses a static permittivity taken as 15.7 to 19.2 by axis. In our DFT code's perturbation theory with r²SCAN a polar vibration is too near zero in frequency to fix the permittivity, and that vibration is taken as real and very soft. That functional gives this crystal a direct gap of only 0.20 eV, so the permittivity is a rough one, from a coarse k-mesh that avoids the points of high symmetry. Of three sites it is on the one that is lowest at a charge of +1, by 0.04 and 0.15 eV in PBEsol. Its other charges were started only there, and on another site its levels may differ.", "Aligned by the mean electrostatic potential, HSE06's valence-band top lies 0.28 eV below r²SCAN+rVV10's, and its conduction-band bottom 0.10 eV above r²SCAN+rVV10's, whose gap is 0.15 eV with the supercell's settings. These values leave out spin–orbit coupling, which narrows the ground state's gap by 0.09 eV. Unless it is said below, a deep level stays put while those edges move, so its depth changes by that edge's shift.", "No negative state was found to be stable in the gap (though the crossing (0/−1) lies only 0.05 eV inside the conduction band).", "At a charge of +1, with two unpaired electrons and 52% of the atoms' spin on one Ni, it has 3 Te at 2.56 to 2.61 Å and 7 Ag at 2.76 to 3.31 Å, where Ag had 3 Te at 2.80 to 2.91 Å and 8 Ag at 2.89 to 3.13 Å (of which 1 Ag is now 3.34 Å away). At a charge of 0, with one unpaired electron and 75% of the atoms' spin on one Ni, it has 3 Te at 2.55 to 2.66 Å and 5 Ag at 2.79 to 2.93 Å, where Ag had 3 Te at 2.80 to 2.91 Å and 8 Ag at 2.89 to 3.13 Å (of which 3 Ag are now 3.72 to 3.76 Å away), and lies 0.5 Å off the site, and one Ag atom has moved 0.7 Å towards the defect's site.", "The level (+1/0) lies inside r²SCAN's own valence band, and would leave the gap if it moved with that edge to HSE06's. The level (+1/0) lies so near the valence-band top that the charge +1 may not be stable. Only the nearest neighbours are listed, so longer bonds may be left out."]}, "run_times": {"this_property": ["Our DFT code, r²SCAN single point (36 atoms, 12 k-points): 41 s on 4 vCPUs (AMD EPYC).", "Our DFT code, r²SCAN single point (36 atoms, 40 k-points): 25 s on 16 vCPUs (AMD EPYC).", "Our DFT code, r²SCAN single point with band energies, 2 runs (36 atoms, 32 k-points): 27 s (bands at 3 k-points) and 40 s (bands at 33 k-points) on 16 vCPUs.", "Our DFT code, HSE06 single point, 2 runs (36 atoms, 6 k-points): 3.0 to 3.5 min each on 32 vCPUs (Intel Xeon).", "Our DFT code, HSE06 single point with band energies (36 atoms, 6 k-points, bands at 3 k-points): 6.0 min on 32 vCPUs (Intel Xeon).", "Our DFT code, r²SCAN single point with band energies (36 atoms, 20 k-points, bands at 4 k-points): 49 s on 16 vCPUs (Intel Xeon).", "Our DFT code, r²SCAN DFPT permittivity and Born charges with their ground state (36 atoms, 12 k-points): 21 min on 16 vCPUs (AMD EPYC).", "Our DFT code, r²SCAN DFPT Γ-point phonons with their ground state (36 atoms, 12 k-points): 8.6 h on 16 vCPUs (Intel Xeon).", "pydefect, finite-size charge corrections, 27 runs: 2 to 3 s each on 4 vCPUs, summing to 60 s.", "Its runs, timed or not, include those on the perfect crystal, and any on an element, but not those behind its hull of competing phases."]}}